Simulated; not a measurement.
{"formula": "La2Pd2O5", "space_group": "P4_2/m", "property": "band gap under pressure", "method": {"name": "r²SCAN, from cells of slightly less and more volume with the shape and atoms relaxed, at 0 K", "program": "dft", "known_error": "In our tests of r²SCAN on nine mostly stiff crystals without moments, the gap's dE/d ln V was on average 1.0 eV from the measured one and its dE/dP 7 meV per GPa, though a soft crystal's error per GPa can be many times that."}, "notes": ["The remaining notes are on the crystal's structure and ground state.", "In our tests on compounds of Rh, Ir, Pd, Pt or Au with oxygen or a halogen, the gap in r²SCAN was typically 30 to 50% narrower than HSE06's, which may itself be too wide."], "values": {"gap_slope_with_pressure_meV_per_GPa": 10.3, "gap_slope_with_log_volume_eV": -1.47, "least_direct_gap_slope_with_log_volume_eV": -1.81, "hydrostatic_bulk_modulus_GPa": 143}, "structure": {"cell": {"a": 6.711, "c": 5.625}, "sites": [["La", "4j", 0.1078, 0.2632, 0], ["Pd", "4j", 0.4052, 0.6898, 0], ["O", "2e", 0, 0, 0.25], ["O", "8k", 0.2018, 0.5944, 0.2423]], "relaxed_in": "r²SCAN", "starting_structure": "a measured one from the Crystallography Open Database"}, "ground_state": {"method": "r²SCAN", "program": "dft", "energy_above_hull_meV_per_atom": 0, "band_gap_eV": 1.47, "magnetic_order": "none"}, "notes_on_the_results": {"notes": ["With 2% less and more volume (steps of 0.02 in ln V), and the shape and atoms relaxed, the pressure changes by +3.01 and −2.72 GPa, which is a bulk modulus of 143 GPa. Each 1% of volume changes a by 0.38% and c by 0.24%.", "The r²SCAN gap changes by +29 meV when squeezed and by −30 meV when stretched, so dE/d ln V is −1.47 eV and dE/dP is 10.3 meV per GPa.", "The least direct gap changes by +36 meV when squeezed and by −36 meV when stretched, so its dE/d ln V is −1.81 eV and its dE/dP is 12.7 meV per GPa."]}, "run_times": {"this_property": ["r²SCAN relaxation in a fixed cell, 5 runs (18 atoms, 144 k-points): from 9 s (2 steps) to 17 s (4 steps) on 16 vCPUs (AMD EPYC), summing to 59 s.", "r²SCAN single point with band energies, 3 runs (18 atoms, 36 k-points, bands at 35 k-points): 17 to 18 s each on 4 vCPUs (AMD EPYC), summing to 53 s.", "Together these used 19 vCPU-minutes."]}}